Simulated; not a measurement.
{"formula": "AlNbO4", "space_group": "P2/c", "property": "band gap under pressure", "method": {"name": "r²SCAN, from cells of slightly less and more volume with the shape and atoms relaxed, at 0 K", "program": "dft", "known_error": "In our tests of r²SCAN on nine mostly stiff crystals without moments, the gap's dE/d ln V was on average 1.0 eV from the measured one and its dE/dP 7 meV per GPa, though a soft crystal's error per GPa can be many times that."}, "notes": ["The remaining notes are on the crystal's structure and ground state.", "In a wide-gap oxide of Ti, V, Nb, Ta, Mo or W, the gap in r²SCAN is typically 0 to 15% below the measured edge of absorption, by our tests."], "caution": "Some of these results are doubtful; see the notes after them.", "structure": {"cell": {"a": 4.542, "b": 5.45, "c": 4.867, "beta": 91.88}, "sites": [["Al", "2e", 0, 0.1572, 0.25], ["Nb", "2f", 0.5, 0.6894, 0.25], ["O", "4g", 0.2227, 0.11, 0.9299], ["O", "4g", 0.2665, 0.3817, 0.4137]], "relaxed_in": "r²SCAN", "starting_structure": "a calculated one from the Alexandria database"}, "values": {"gap_slope_with_pressure_meV_per_GPa": 10.0, "gap_slope_with_log_volume_eV": -2.1, "least_direct_gap_slope_with_log_volume_eV": null, "hydrostatic_bulk_modulus_GPa": 211}, "ground_state": {"method": "r²SCAN", "program": "dft", "energy_above_hull_meV_per_atom": 15, "band_gap_eV": 3.7, "magnetic_order": "none"}, "notes_on_the_results": {"notes": ["With 2% less and more volume (steps of 0.02 in ln V), and the shape and atoms relaxed, the pressure changes by +4.30 and −4.15 GPa, which is a bulk modulus of 211 GPa. Each 1% of volume changes a by 0.22%, b by 0.46% and c by 0.31%, and the angles too.", "The r²SCAN gap changes by +43 meV when squeezed and by −42 meV when stretched, so dE/d ln V is −2.10 eV and dE/dP is 10.0 meV per GPa.", "The least direct gap changes by +11 meV when squeezed and by −25 meV when stretched. Those make no single slope. The squeezed side alone gives a dE/d ln V of −0.57 eV and the stretched side −1.27, and neither counts as a result.", "The remaining notes are on the crystal's structure and ground state.", "The crystal lies 15 meV per atom above another structure of this formula, one from the Materials Project in space group C2/m."]}, "run_times": {"this_property": ["r²SCAN relaxation in a fixed cell, 7 runs (12 atoms, 320 k-points): from 10 s (1 step) to 22 s (5 steps) on 16 vCPUs (AMD EPYC), summing to 1.8 min.", "r²SCAN single point with band energies, 3 runs (12 atoms): from 10 s (72 k-points, bands at 78 k-points) to 12 s (90 k-points, bands at 78 k-points) on 4 vCPUs (AMD EPYC), summing to 34 s.", "Together these used 31 vCPU-minutes."]}}